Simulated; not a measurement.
{"formula": "HgAlTeI", "space_group": "P3m1", "property": "Bader charges", "method": {"name": "r²SCAN+rVV10, with Bader's analysis of the density", "program": "our DFT code", "known_error": "In our tests on over 100 crystals, our DFT code's and VASP's mean charges of an element differed by 0.01 e in the median, and by about 0.3 e at most, in perchlorates, where our DFT code's match a calculation with all the electrons."}, "notes": ["A Bader charge is not an oxidation state: in a salt it's usually smaller, and in an alloy it also counts how the atoms share the space.", "Our own script averages the atoms' charges, and gives any maximum of the density on a bond between two like atoms of a non-metal or metalloid to those atoms.", "The values leave out spin–orbit coupling.", "The remaining notes are on the crystal's structure and ground state.", "The gap in r²SCAN+rVV10 is typically 20 to 30% too narrow, by our tests.", "With spin–orbit coupling a gap in r²SCAN+rVV10 is usually too narrow, so it needn't be nearer the real one than the gap without."], "caution": "The crystal's structure or ground state is in some doubt; see the notes after the results.", "structure": {"cell": {"a": 4.113, "c": 9.678}, "sites": [["Hg", "1a", 0, 0, 0], ["Al", "1b", "1/3", "2/3", 0.4424], ["Te", "1c", "2/3", "1/3", 0.3167], ["I", "1b", "1/3", "2/3", 0.6981]], "relaxed_in": "r²SCAN+rVV10", "starting_structure": "a calculated one from the Alexandria database"}, "values": {"mean_charges_e": {"Hg": -0.01, "Al": 2.03, "Te": -1.32, "I": -0.71}, "mean_basin_volumes_Å3": {"Hg": 41.5, "Al": 8.1, "Te": 45.5, "I": 46.6}}, "ground_state": {"method": "r²SCAN+rVV10", "program": "our DFT code", "energy_above_hull_meV_per_atom": 82, "magnetic_order": "none"}, "notes_on_the_results": {"notes": ["The remaining notes are on the crystal's structure and ground state.", "The crystal's relaxation moved far from the starting structure.", "The crystal's relaxation began in space group Cm with 4 atoms in the primitive cell, and ended within 0.03 Å of the higher symmetry of space group P3m1."]}, "run_times": {"this_property": ["Our DFT code, r²SCAN+rVV10 single point with Bader charges (4 atoms, 243 k-points): 22 s on 4 vCPUs (Intel Xeon)."]}}